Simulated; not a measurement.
{"formula": "La2Mg4PdCu", "space_group": "Amm2", "property": "electric field gradients and quadrupole couplings", "method": {"name": "r²SCAN", "program": "our DFT code", "known_error": "In our tests on 74 crystals, 83 quadrupole couplings of various elements lay typically 10% from the measured ones, and within 25% four times in five, though small ones can be far off."}, "notes": ["The gradients are for atoms at rest. Vzz is the tensor's principal value of largest size. A coupling is the size of eQVzz/h, for the isotope's tabulated quadrupole moment Q (Stone, IAEA, INDC(NDS)-0833, 2021). A site's number counts its element's sites in the structure's order.", "The gradient at Pd is what is left of large parts that cancel. In our repeats of gradients over 0.3 × 10²¹ V/m² that passed our other checks, our DFT code's and VASP's sizes differed by over a quarter at 3 of 36 sites of Pd and 12 of 55 of Pt."], "caution": "Some of these results are doubtful; see the notes after them.", "structure": {"cell": {"a": 8.254, "b": 4.426, "c": 10.346}, "sites": [["La", "2a", 0, 0, 0], ["La", "2b", 0.5, 0, 0.1137], ["Mg", "4c", 0.1962, 0, 0.7121], ["Mg", "4c", 0.3056, 0, 0.4031], ["Pd", "2a", 0, 0, 0.28], ["Cu", "2b", 0.5, 0, 0.827]], "relaxed_in": "r²SCAN", "starting_structure": "a calculated one from the Open Quantum Materials Database"}, "values": {"sites": {"La1": {"Vzz_1e21_V_per_m2": 5.02, "asymmetry": 0.45, "isotope": "139La", "quadrupole_coupling_size_MHz": 25.0, "highest_NQR_line_MHz": 5.25}, "La2": {"Vzz_1e21_V_per_m2": -6.74, "asymmetry": 0.27, "isotope": "139La", "quadrupole_coupling_size_MHz": 33.6, "highest_NQR_line_MHz": 7.15}, "Mg1": {"Vzz_1e21_V_per_m2": 0.58, "asymmetry": 0.94, "isotope": "25Mg", "quadrupole_coupling_size_MHz": 2.78, "highest_NQR_line_MHz": 0.741}, "Mg2": {"Vzz_1e21_V_per_m2": -0.71, "asymmetry": 0.24, "isotope": "25Mg", "quadrupole_coupling_size_MHz": 3.44, "highest_NQR_line_MHz": 1.02}, "Pd": {"Vzz_1e21_V_per_m2": 14.5, "asymmetry": 0.36, "isotope": "105Pd", "quadrupole_coupling_size_MHz": 231, "highest_NQR_line_MHz": 67.6}, "Cu": {"Vzz_1e21_V_per_m2": 5.86, "asymmetry": 0.23, "Vzz_axis": "along c (towards a neighbouring La)", "isotope": "63Cu", "quadrupole_coupling_size_MHz": 31.2, "highest_NQR_line_MHz": 15.7}}}, "ground_state": {"method": "r²SCAN", "program": "our DFT code", "energy_above_hull_meV_per_atom": 0, "magnetic_order": "none"}, "repeats": [{"of": "a calculation of field gradients", "report": ["Electric field gradients at Cu, by VASP in r²SCAN, for the crystal at rest. Vzz is the tensor's principal value of largest size, in 10²¹ V/m², and η its asymmetry. C_Q is the size of eQVzz/h, for ⁶³Cu, which has spin 3/2 and Q = −220 mb. Every atom is held where it was in our DFT code's calculation of the field gradients.", "Cu: Vzz = +5.76 along c (towards a neighbouring La) and η = 0.23, so ⁶³Cu has C_Q = 30.6 MHz and its NQR line at 15.5 MHz.", "Vzz at other sites: La1 +4.73, La2 −6.56, Mg1 +0.64 (with η = 0.94, so of unsure sign), Mg2 −0.79, Pd +14.5.", "In our tests in r²SCAN, gradients of over 10²¹ V/m² differed between the two codes by 2.5% in the median, and by 14% or more at one site in ten.", "The number of sites follows from the structure, which the repeat holds, so it isn't checked."]}], "notes_on_the_results": {"notes": ["By Löwdin's projections, Cu's d orbitals hold 9.78 electrons, and dxy + dx²−y² − (dxz + dyz)/2 − dz² is +0.03, with z along the axis of Vzz. These counts move charge from anions to cations, so they compare only between sites with like neighbours, and to about 0.03 electron. A positive imbalance makes Vzz more positive, but uneven p orbitals, which aren't counted, often outweigh it.", "At La1, La2, Mg1, Mg2 and Pd, a coarser mesh of k-points may change the gradient by up to a quarter, or by 0.04 × 10²¹ V/m² where it is small.", "Where the asymmetry is near 1, Vzz's sign and axis say little."]}, "run_times": {"this_property": ["Our DFT code, r²SCAN single point with electric field gradients, 2 runs (8 atoms): 24 s (1,024 k-points) and 39 s (2,240 k-points) on 16 vCPUs (AMD EPYC).", "Our DFT code, r²SCAN single point (8 atoms, 480 k-points): 44 s on 4 vCPUs (AMD EPYC).", "Together these used 20 vCPU-minutes."]}}